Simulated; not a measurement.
{"formula": "Ga2SiS", "space_group": "I-42d", "property": "dielectric response", "method": {"name": "r²SCAN perturbation theory, at 0 K", "program": "dft", "known_error": "In our tests against measurements, in r²SCAN, electronic permittivities of main-group and closed-shell compounds were typically 4% too high (65 crystals), and static ones under 20 were 4% off (85, mostly measured at room temperature)."}, "notes": ["The indices and the reflectance, at normal incidence, hold well below the gap and above the vibrations, and the polarisability is by Clausius and Mossotti's relation. A single permittivity is a mean over directions, and the single index and the reflectance follow from the mean electronic permittivity. The principal indices are listed lowest first, and the birefringence is their spread.", "Tensors have x along a and y in the plane of a and b, and a Born tensor is that of the atom at its site's listed position, with a row for each direction of the field.", "The listed frequencies are harmonic, at Γ and transverse, with each degenerate set given once. Stability away from Γ wasn't calculated.", "The static permittivity is for a cell that keeps its shape, so it leaves out any part from a piezoelectric strain.", "The remaining notes are on the crystal's structure and ground state.", "The gap in r²SCAN is typically 20 to 30% too narrow, by our tests."], "caution": "Some of these results are doubtful; see the notes after them.", "structure": {"cell": {"a": 5.536, "c": 11.236}, "sites": [["Ga", "8d", 0.2392, 0.25, 0.125], ["Si", "4a", 0, 0, 0], ["S", "4b", 0, 0, 0.5]], "relaxed_in": "r²SCAN", "starting_structure": "a calculated one from the Alexandria database"}, "values": {"static_permittivity": 13.9, "electronic_permittivity": 10.2, "ionic_permittivity": 3.72, "refractive_index": 3.2, "principal_refractive_indices": [3.154, 3.154, 3.279], "birefringence": 0.125, "reflectance_below_the_gap": 0.274, "electronic_polarisability_Å3_per_formula_unit": 15.5, "static_permittivity_tensor": [[13.5, 0, 0], [0, 13.5, 0], [0, 0, 14.8]], "electronic_permittivity_tensor": [[9.95, 0, 0], [0, 9.95, 0], [0, 0, 10.8]], "born_charges_e": [{"site": "Ga", "mean": 2.05, "tensor": [[2.09, 0, 0], [0, 2.04, -0.3], [0, -0.14, 2.02]]}, {"site": "Si", "mean": -1.05, "tensor": [[-1.09, -0.08, 0], [0.08, -1.09, 0], [0, 0, -0.97]]}, {"site": "S", "mean": -3.05, "tensor": [[-3.05, -0.05, 0], [0.05, -3.05, 0], [0, 0, -3.07]]}], "infrared_active_frequencies_cm-1": [85, 111, 127, 238, 257, 271, 361, 407, 412], "permittivity_that_each_adds": [0.05, 0.12, 0.02, 1.25, 0.83, 1.1, 0.2, 0.06, 0.08], "other_optical_frequencies_cm-1": [127, 186, 197, 245, 254, 385], "highest_polar_longitudinal_frequency_cm-1": 418}, "ground_state": {"method": "r²SCAN", "program": "dft", "energy_above_hull_meV_per_atom": 51, "magnetic_order": "none"}, "notes_on_the_results": {"notes": ["The k-mesh may be coarse for the vibrations. It wasn't refined further, since a small error in their forces would change the static permittivity by under 4%.", "Of the 3.72 that the ions add to the mean permittivity, 1.25 comes from the vibration at 238 cm⁻¹ (kinetic energy 82% S and 17% Ga), 1.10 from that at 271 cm⁻¹ (85% S and 14% Ga) and 0.83 from that at 257 cm⁻¹ (89% S). The lowest vibration that adds 0.1 or more is at 111 cm⁻¹ (84% Ga and 16% Si), and adds 0.12. The polar vibrations' mean frequency, weighted by what each adds and taken over inverse squares, is 241 cm⁻¹. That leaves out those under 111 cm⁻¹, which together add only 0.05.", "The lowest optical vibration's kinetic energy is 88% Ga, and the highest one's 74% Si and 26% Ga."]}, "run_times": {"this_property": ["r²SCAN DFPT Γ-point phonons, permittivity and Born charges with their ground state (8 atoms, 5×5×5 k-mesh, 9×9×9 k-mesh for the density and further k-points of its own for the field's response): 46 s on 16 vCPUs (AMD EPYC)."]}}